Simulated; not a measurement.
{"formula": "Rb2CdZn2Se4", "space_group": "C2/m", "property": "band gap", "method": {"name": "HSE06, without phonons or spin–orbit coupling, but for the values that name the coupling", "program": "dft", "known_error": "In our tests on 150 semiconductors to which it gave 1 to 4 eV, HSE06 missed the measured gap by 0.3 eV on average, and was up to about 1 eV too narrow in ionic ones."}, "values": {"band_gap_eV": 2.34, "gap_type": "direct", "valence_top_at": "Γ", "conduction_bottom_at": "Γ", "least_direct_gap_eV": 2.34, "band_gap_with_spin_orbit_eV": 2.34}, "structure": {"cell": {"a": 16.076, "b": 4.034, "c": 7.827, "beta": 108.55}, "sites": [["Rb", "4i", 0.1253, 0, 0.5368], ["Cd", "2a", 0, 0, 0], ["Zn", "4i", 0.3275, 0, 0.018], ["Se", "4i", 0.211, 0, 0.1786], ["Se", "4i", 0.4759, 0, 0.2218]], "relaxed_in": "r²SCAN+rVV10", "starting_structure": "a calculated one from the Alexandria database"}, "ground_state": {"method": "r²SCAN+rVV10", "program": "dft", "energy_above_hull_meV_per_atom": 18, "band_gap_eV": 1.93, "magnetic_order": "none"}, "notes_on_the_results": {"notes": ["Spin–orbit coupling doesn't change the gap in r²SCAN on this structure, and so is taken not to change HSE06's."]}, "run_times": {"this_property": ["HSE06 single point with band energies (9 atoms, 36 k-points, bands at 2 k-points): 19 s on 16 vCPUs (Intel Xeon).", "r²SCAN single point, 2 runs (9 atoms): 9 s (36 k-points) and 16 s (160 k-points) on 4 vCPUs (Intel Xeon).", "r²SCAN single point with band energies, 2 runs (9 atoms, 36 k-points): 7 s (bands at 5 k-points) and 27 s (bands at 88 k-points) on 4 vCPUs (Intel Xeon).", "r²SCAN+SOC single point with band energies (9 atoms, 36 k-points, with a search for the band edges over many further k-points): 8 s on 16 vCPUs (Intel Xeon).", "Together these used 11 vCPU-minutes.", "Of these, the runs added for a study of the band edges with spin–orbit coupling (methods run: r²SCAN, r²SCAN+SOC) used 6.1 vCPU-minutes.", "A calculation may also rest on runs that weren't added for it."]}}